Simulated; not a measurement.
{"formula": "NiPtGa", "space_group": "Pnma", "property": "relaxed structure and formation energy", "method": {"name": "r²SCAN", "program": "our DFT code", "known_error": "On alloys and other crystals with few anions or none in our tests, it missed measured formation enthalpies by 0.05 eV per atom and volumes by 1.5% on average. Its competing phases and elements may have used any of our builds. Put on one zero, their energies agreed within 0.13 meV per atom in nine of ten, but about one magnetic run in fifty ended in another state."}, "notes": ["A learned potential took the relaxation's first steps, and DFT finished it. No distortion of lower symmetry was looked for, except any that an order of spins or orbitals brings, so the crystal may be unstable against one.", "The values with spin–orbit coupling rest on a further run, with no atom moved. All the others leave it out. In our tests on six compounds, our DFT code and VASP differed by 0.01 eV per atom on average in the coupling's effect on the formation energy.", "The hull is built from a list of measured and predicted phases of these elements, in the same method. Most of those were relaxed by a learned potential and then loosely by DFT, which in a few left the potential's cell as it was.", "In our tests the cohesive energies of 22 transition metals missed by 0.4 eV per atom on average, and a compound carries its elements' errors in proportion.", "The states at the Fermi level are averaged over about 0.1 eV.", "The formation energy is relative to ferromagnetic fcc Ni, fcc Pt and α-Ga."], "values": {"formation_energy_eV_per_atom": -0.478, "energy_above_hull_meV_per_atom": 18, "cohesive_energy_eV_per_atom": 4.87, "band_gap_eV": 0.0, "states_at_fermi_level_per_eV_per_atom": 0.48, "unenhanced_sommerfeld_coefficient_mJ_per_K2_per_mol_of_atoms": 1.14, "density_g_per_cm3": 13.54, "volume_Å3_per_atom": 13.23, "magnetic_order": "none", "formation_energy_with_spin_orbit_eV_per_atom": -0.461, "band_gap_with_spin_orbit_eV": 0.0, "states_at_fermi_level_with_spin_orbit_per_eV_per_atom": 0.49, "dimensions_of_bonding": 3, "is_polar": false, "nearest_neighbours_Å": {"Ni–Ga": 2.43, "Pt–Ga": 2.56}, "neighbours": {"Ni": "5 Ga (4 at 2.43 to 2.49 and 1 at 3.00 Å), 6 Pt at 2.70 to 3.00 Å and 2 Ni at 2.82 Å", "Pt": "5 Ga (2 at 2.56, 1 at 2.57 and 2 at 2.71 Å), 6 Ni at 2.70 to 3.00 Å and 2 Pt at 2.75 Å", "Ga": "5 Ni (4 at 2.43 to 2.49 and 1 at 3.00 Å) and 5 Pt (2 at 2.56, 1 at 2.57 and 2 at 2.71 Å)"}, "shortest_distances_of_other_pairs_Å": {"Ga–Ga": 3.39}, "lowest_mixture_of_other_formulas": [{"formula": "Ni2PtGa", "space_group": "P4/mmm", "share_of_atoms": 0.667, "formation_energy_eV_per_atom": -0.391, "structure_is_from": "the Materials Project"}, {"formula": "PtGa", "space_group": "P6_3/mmc", "share_of_atoms": 0.333, "formation_energy_eV_per_atom": -0.708, "structure_is_from": "Alexandria"}], "energy_above_that_mixture_meV_per_atom": 18}, "structure": {"cell": {"a": 5.412, "b": 3.91, "c": 7.502}, "sites": [["Ni", "4c", 0.1614, 0.25, 0.0692], ["Pt", "4c", 0.0461, 0.25, 0.7186], ["Ga", "4c", 0.213, 0.25, 0.3985]], "relaxed_in": "r²SCAN", "before_relaxation": {"source": "a calculated one from the Open Quantum Materials Database", "space_group": "Pnma", "cell": {"a": 5.472, "b": 3.907, "c": 7.648}, "sites": [["Ni", "4c", 0.1517, 0.25, 0.071], ["Pt", "4c", 0.0579, 0.25, 0.7204], ["Ga", "4c", 0.2026, 0.25, 0.3996]]}}, "notes_on_the_results": {"notes": ["Another structure of this formula, one from OQMD in space group C2/m, lies 7 meV per atom below the crystal. That structure has a formation energy of −0.485 eV per atom and 13.3 Å³ per atom, and is listed with 6 atoms in its primitive cell. On its own mesh of k-points, that structure's gap is zero in r²SCAN.", "No lower state came from starting with parallel or opposed spins."]}, "run_times": {"relaxation_and_ground_state": ["The learned potential PET-OMat, first guess at the structure, which DFT may not use (12 atoms): 11 s on 4 vCPUs (AMD EPYC).", "Our DFT code, r²SCAN single point, 9 runs (12 atoms): from 11 s (210 k-points, light settings) to 43 s (210 k-points, spin-polarised, light settings) on 4 vCPUs (AMD EPYC), summing to 3.8 min.", "Our DFT code, r²SCAN single point, 3 runs (spin-polarised, light settings): from 11 s (12 atoms, 210 k-points) to 26 s (24 atoms, 120 k-points) on 16 vCPUs (AMD EPYC), summing to 61 s.", "Our DFT code, r²SCAN relaxation (12 atoms, 240 k-points, 6 steps): 15 s on 16 vCPUs (AMD EPYC).", "Our DFT code, r²SCAN single point with band energies (12 atoms, 280 k-points, bands at 250 k-points): 14 s on 16 vCPUs (AMD EPYC).", "Our DFT code, r²SCAN single point with density of states (12 atoms, 128 k-points, 1,024-point k-mesh for the density of states): 13 s on 16 vCPUs (AMD EPYC).", "Our DFT code, r²SCAN+SOC single point with density of states (12 atoms, 128 k-points, 1,024-point k-mesh for the density of states): 48 s on 16 vCPUs (AMD EPYC).", "Together these used 56 vCPU-minutes."]}}